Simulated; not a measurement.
{"material": "amorphous C₈₁H₁₉ at 2.819 g/cm³", "family": "covalent amorphous films", "design": {"base": "C", "second": "H", "second_percent": 19, "third": null, "third_percent": 0, "fourth": null, "fourth_percent": 0, "packing": 92}, "nominal_atomic_percent": {"C": 81.0, "H": 19.0}, "method": "Learned potentials (NEPs) cooled 6 melts of about 116 atoms (starting temperature 4000 K) at 8.8 to 140 K/ps, at the design's density. Of several coolings of each, the amorphous one of lowest energy was annealed by the learned potential PET-MAD. The amorphous ones were 6 from NEP89. r²SCAN+rVV10 then relaxed each glass's atoms at 0 K. Springs hindered gas molecules from forming while it was hot, and where there is Si they also hinder any O from bonding to C or H. The density is an input. So fast a quench leaves far more dangling bonds than a real film has, and the composition may really crystallise or unmix. VASP then calculated the cells in r²SCAN+rVV10 at one k-point, without spin. A cell counts as relaxed if no force is over 0.15 eV/Å. A learned potential proposes how the ions follow a strain or a field, and directions in which it slides are pinned. That can leave one cell's modulus a fifth too high. The moduli are Voigt's averages, an upper bound. Neighbours are counted within 0.4 Å of the sum of their covalent radii but not across four-membered rings, and their means are over the atoms other than hydrogen. The mean bond length averages each kind of bond's median, and leaves out bonds to hydrogen. The formation energy is from the elements' crystals and molecules, whose runs had their own cutoff and k-meshes, with no correction. The electrons' responses are plain r²SCAN's. The spectrum is of independent electrons on a finer mesh, with the empty bands raised by HSE06's shift. The index is at 633 nm, from ε∞ in a finite field, with that spectrum's dispersion. A defect's absorption can pull a cell's index below √ε∞.", "check_against_measurements": {"summary": "Against measurements on deposited films, at their measured densities, this method's mean error, and its root-mean-square error in a change, were: Young's modulus 15% high and 31% (9 cases, and 4 with no value); index 31% high and 76% (10 cases, and 7 with no value); dielectric constant κ 4% low and 23% (13 cases, and 1 with no value). Over amorphous materials of all sorts, they were 1% high and 2% for 50 bond lengths, and 1% high and 13% for 53 coordination numbers. The index did no better than predicting no change. No formation energy or thermal conductivity was compared.", "properties": {"Young's modulus": {"bar": "missed, with an error in a change of 31%, against a bar of 22% and 143% for predicting no change", "least_change_taken_as_resolved": "37%"}, "dielectric constant κ": {"bar": "missed, with an error in a change of 23%, against a bar of 15% and 40% for predicting no change", "least_change_taken_as_resolved": "27%"}, "mean bond length": {"bar": "missed, with an error in a change of 2.7% among films, against a bar of 2% and 22% for predicting no change", "least_change_taken_as_resolved": "4%"}, "mean coordination number": {"bar": "missed, with an error in a change of 13% (15% among films), against a bar of 10% and 69% for predicting no change", "least_change_taken_as_resolved": "17%"}}, "failed": {"refractive index": "an error in a change of 76%, against a bar of 3.5% and 18% for predicting no change"}}, "density_g_per_cm3": {"mean": 2.819, "standard_error": 0.0, "cells": 6}, "youngs_modulus_gpa": {"mean": 553.199, "standard_error": 8.237, "cells": 6}, "mean_coordination": {"mean": 3.627, "standard_error": 0.033, "cells": 6}, "mean_bond_length_angstrom": {"mean": 1.504, "standard_error": 0.007, "cells": 6}, "formation_energy_ev_per_atom": {"mean": 0.43, "standard_error": 0.01, "cells": 6}, "pressure_gpa": {"mean": 18.28, "standard_error": 3.242, "cells": 6}, "reuss_lower_bound_on_youngs_modulus_gpa": 528.065, "neighbours": {"C": {"C": {"number": 3.393, "median_distance_angstrom": 1.504}, "H": {"number": 0.234, "median_distance_angstrom": 1.083}}, "H": {"C": {"number": 1.0, "median_distance_angstrom": 1.083}}}, "notes_on_the_results": {"remarks": ["Cell 1 gave no response to a field. Its gap in r²SCAN is under 0.25 eV, which is too narrow for a finite field.", "Cell 2 gave no response to a field. Its gap in r²SCAN is under 0.25 eV, which is too narrow for a finite field.", "Cell 3 gave no response to a field. Its gap in r²SCAN is under 0.25 eV, which is too narrow for a finite field.", "Cell 4 gave no response to a field. Its gap in r²SCAN is under 0.25 eV, which is too narrow for a finite field.", "HSE06's highest filled and lowest empty levels at Γ, which may be a defect's, lie 0.32, 0.47, 0.39, 0.47 eV apart in the cells. It puts the six levels on each side of the gap 0.68 eV further apart, on average, than r²SCAN does."]}, "run_times": ["melt and quenches on learned NEPs in LAMMPS, and an anneal on PET-MAD-S 1.6, 6 runs (115 to 116 atoms): 7,955 to 9,206 s each on 4 vCPUs (AMD EPYC).", "r²SCAN+rVV10 relaxation in VASP, 6 runs (115 to 116 atoms): 305 to 1,058 s each on 16 vCPUs (AMD EPYC, Intel Xeon).", "a step, with no result, 4 runs: 44 to 72 s each on 16 vCPUs (AMD EPYC, Intel Xeon).", "r²SCAN+rVV10 elastic constants in VASP, 6 runs (115 to 116 atoms): 453 to 1,225 s each on 16 vCPUs (AMD EPYC, Intel Xeon).", "HSE06 levels in VASP, 4 runs (115 to 116 atoms): 72 to 465 s each on 16 vCPUs (AMD EPYC).", "r²SCAN optical spectrum in VASP, 4 runs (115 to 116 atoms): 251 to 660 s each on 16 vCPUs (AMD EPYC, Intel Xeon)."]}